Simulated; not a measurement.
{"material": "amorphous SiO₂/largely crystalline HfO₂ with an oxide layer of 50% Nb and 50% Tl", "family": "dipole layers between amorphous silica and largely crystalline hafnia", "design": {"dopant": "Nb", "codopant": "Tl", "share": 50}, "added_cations_1e14_per_cm2": {"Nb": 3.63, "Tl": 3.63}, "method": "Learned potentials made this structure. NEP89 quenched the two films, and PET-MAD relaxed them, and then, with every mass set to 25 u, melted the middle of the stack at 5000 K, held it at 3200 K for 4.5 ps, cooled it to 1400 K in 9 ps and then to 100 K, and relaxed it. r²SCAN at 500 eV (PAW, Γ point, dipole correction) then relaxed it for up to 12 steps, towards 0.12 eV/Å. Atoms tagged 0 stayed where the potentials put them, and those tagged 2 moved as one body. The undoped stacks' and crystalline oxides' values were calculated beforehand in the DFT code, with the same PAW files. A threshold shift is the vacuum step of a blank, which is the same stack with a layer of HfO₂, less this stack's.", "check_against_measurements": "This method missed its check: for six elements, differences between mean shifts were 0.32 V off, where 0.25 was allowed and predicting no change gives 0.44. That supports a large change's direction, and not its size. The other quantities are unchecked. No measured shift was compared for Nb. No measured shift was compared for Tl.", "limits": "There is no silicon channel, gate metal or fixed charge, and the layer was put at the interface by hand. The potentials have no explicit long-range electrostatics. PET-MAD's energies favour large dipoles more than r²SCAN's do, so it probably exaggerates differences between layers. The slab's free faces can set its gap. The melt's height is fixed by an assumed volume for each oxide, which the added thickness mostly repeats.", "note": "This is one small glass. Its step scatters from glass to glass by 0.6 to 1.2 V, depending on the layer, so only the mean of many is a prediction. A state's shares are as the DFT code divides it among the atoms, and another division would give other shares.", "zero_of_the_shifts": "The blank only adds HfO₂ to HfO₂, which should shift nothing, yet its vacuum step lies 0.26 ± 0.05 V from that of the stack with no layer, for an unknown cause. So the zero of these shifts is unsure by about that much, and those from the blank were mostly more negative than the measured ones.", "threshold_shift_of_all_cells_V": {"mean": -0.577, "standard_error": 0.077, "cells": 125, "mean_from_the_stack_with_no_layer": -0.313}, "r2SCAN": {"vacuum_step_hafnia_less_silica_eV": -1.11, "slab_gap_eV": 3.493, "highest_filled_state_shares": {"O": 0.93, "Si": 0.0, "Hf": 0.06, "Nb": 0.0, "Tl": 0.01}, "lowest_empty_state_shares": {"O": 0.34, "Si": 0.0, "Hf": 0.11, "Nb": 0.54, "Tl": 0.01}, "threshold_shift_V": -0.352, "largest_force_left_eV_per_angstrom": 0.07, "dopants": {"Nb": {"effective_coordination_number": 4.49, "oxygen_bond_angstrom": 1.913, "share_of_its_oxygens_on_Si": 0.21, "share_of_its_oxygens_on_Hf": 0.63}, "Tl": {"effective_coordination_number": 4.26, "oxygen_bond_angstrom": 2.74, "share_of_its_oxygens_on_Si": 0.5, "share_of_its_oxygens_on_Hf": 0.56}}, "Si_O_Si_bridges": 43, "oxygens_on_one_Si": 10, "O_O_bonds": 0}, "structure_from_the_learned_potentials": {"cell_angstrom": [10.5, 10.5, 30.0], "elements": "O Si O O O O O O O O O O O Si Si Si O O Si Si O O O O Si Si O Si Si O Si O Si O O O O Si O Si Si O O O Si O O O O O Si O O O O O O O Si O Si O Si O O Si Si Si Si O O O Hf O O Hf Hf O O O O O O O O O O O O Hf O O O Hf O Hf O O O O O O Hf O Hf O O Hf Hf Hf O O Hf O O O Hf Hf O O O O Hf O Hf Hf O Hf O Hf O Hf O O Hf Hf O O O Hf O O O Hf O O Nb O O O O Nb Nb Tl O Tl O Tl O O O Nb O Tl", "tags": "01100111000100001100110111110001100100111000001010010110000111100011001111121122222111212221111211212221112211212222112211212122112221122211121211111111111111111111", "positions_angstrom": [[9.02, 7.674, 6.312], [8.356, 7.419, 12.224], [3.052, 6.612, 11.031], [6.569, 7.898, 8.922], [5.704, 0.952, 7.964], [9.623, 0.424, 11.459], [4.485, 6.33, 13.053], [3.153, 1.523, 9.881], [7.184, 9.766, 6.374], [5.627, 4.313, 5.746], [6.888, 3.154, 7.631], [5.26, 2.61, 14.838], [9.786, 10.264, 6.272], [10.114, 6.482, 6.65], [3.222, 9.884, 6.592], [6.782, 3.162, 6.002], [9.404, 6.244, 12.632], [1.931, 6.974, 13.614], [4.653, 4.762, 7.012], [9.652, 3.538, 6.287], [5.646, 6.089, 10.61], [0.568, 6.682, 10.697], [3.261, 10.345, 8.144], [5.524, 2.654, 10.032], [5.796, 5.834, 12.2], [1.932, 6.222, 9.952], [1.515, 10.18, 10.508], [10.336, 5.51, 11.543], [9.175, 4.836, 8.909], [6.327, 1.685, 5.512], [5.993, 0.391, 6.44], [7.385, 9.896, 10.61], [0.714, 0.612, 11.595], [0.166, 2.249, 6.145], [3.303, 5.57, 6.587], [0.965, 4.544, 12.251], [5.41, 5.811, 7.978], [2.508, 6.942, 7.004], [7.348, 0.742, 12.86], [4.211, 2.183, 10.935], [7.804, 8.698, 9.609], [2.224, 7.022, 8.597], [3.272, 8.268, 6.512], [9.987, 6.098, 8.242], [8.67, 9.215, 6.803], [1.891, 0.118, 5.971], [8.482, 7.593, 10.608], [4.352, 3.371, 7.848], [4.858, 1.462, 12.19], [10.084, 5.055, 5.84], [0.534, 0.724, 6.674], [9.642, 4.519, 10.438], [1.067, 7.062, 6.293], [0.988, 2.185, 11.218], [6.923, 6.892, 12.732], [8.748, 9.251, 8.424], [8.274, 3.358, 5.431], [9.363, 3.619, 7.87], [5.638, 2.512, 8.437], [3.319, 3.424, 11.576], [8.228, 10.296, 11.964], [6.162, 4.316, 12.493], [1.77, 3.604, 11.149], [4.597, 10.316, 5.872], [0.81, 0.624, 8.304], [6.348, 6.304, 9.178], [5.322, 1.917, 16.27], [3.17, 7.157, 12.543], [2.168, 0.381, 9.194], [7.698, 5.417, 9.173], [8.56, 8.911, 12.818], [1.837, 4.571, 9.802], [0.418, 7.606, 19.067], [7.114, 8.859, 20.978], [7.608, 0.117, 18.999], [2.068, 0.781, 24.137], [2.249, 9.811, 20.38], [7.998, 4.274, 16.679], [3.816, 7.18, 24.568], [3.816, 9.987, 24.509], [7.315, 9.989, 24.517], [7.318, 1.93, 24.567], [3.817, 4.737, 24.514], [0.759, 6.232, 17.619], [10.02, 0.824, 20.286], [0.005, 8.667, 14.948], [9.057, 4.784, 22.561], [5.652, 2.66, 19.475], [9.066, 7.505, 22.753], [9.066, 0.783, 24.139], [5.565, 10.032, 22.555], [10.376, 4.034, 15.756], [6.184, 4.895, 18.499], [6.143, 10.065, 17.842], [0.464, 8.903, 20.829], [2.067, 6.032, 24.141], [3.761, 3.443, 20.872], [2.14, 1.181, 19.669], [9.056, 10.033, 22.555], [2.122, 8.626, 18.807], [7.315, 4.74, 24.522], [5.566, 4.784, 22.56], [5.568, 0.782, 24.14], [8.072, 2.862, 14.202], [5.551, 4.587, 20.388], [4.03, 6.01, 20.23], [3.817, 1.928, 24.567], [0.318, 3.368, 23.041], [8.902, 2.56, 15.879], [0.374, 2.3, 19.425], [2.064, 4.779, 22.558], [0.429, 3.581, 20.917], [3.819, 8.618, 23.038], [2.068, 2.253, 22.749], [5.567, 7.505, 22.755], [2.064, 10.028, 22.554], [5.526, 7.758, 20.346], [8.809, 5.707, 20.634], [0.315, 9.987, 24.506], [0.318, 7.18, 24.567], [5.564, 8.272, 18.464], [9.422, 2.51, 18.052], [0.318, 8.617, 23.037], [3.857, 8.76, 20.957], [7.317, 3.373, 23.044], [8.854, 9.694, 20.22], [7.318, 7.181, 24.569], [3.818, 3.369, 23.041], [9.44, 0.579, 15.86], [7.502, 3.373, 18.539], [0.319, 1.928, 24.566], [9.066, 6.034, 24.144], [5.569, 2.255, 22.755], [6.837, 6.25, 20.723], [2.181, 4.862, 20.434], [5.568, 6.033, 24.145], [9.067, 2.257, 22.753], [0.316, 4.738, 24.512], [1.174, 0.144, 13.079], [6.374, 2.493, 13.216], [9.929, 9.2, 18.039], [2.067, 7.502, 22.751], [9.001, 7.585, 19.788], [7.316, 8.622, 23.041], [7.41, 9.213, 16.424], [4.142, 2.58, 17.219], [9.675, 5.389, 16.92], [5.127, 0.319, 16.24], [2.145, 3.57, 18.879], [6.828, 2.04, 16.988], [4.435, 0.407, 18.928], [9.265, 9.284, 16.286], [1.666, 8.99, 14.005], [6.34, 6.186, 16.272], [9.064, 4.993, 18.803], [3.283, 7.418, 16.989], [3.221, 8.772, 12.636], [2.296, 4.353, 14.694], [7.577, 3.819, 20.682], [8.937, 6.914, 16.288], [2.693, 9.36, 15.366], [3.856, 2.165, 19.058], [0.596, 6.121, 20.434], [5.409, 9.483, 13.931]]}, "structure_after_r2SCAN": {"cell_angstrom": [10.5, 10.5, 30.0], "elements": "O Si O O O O O O O O O O O Si Si Si O O Si Si O O O O Si Si O Si Si O Si O Si O O O O Si O Si Si O O O Si O O O O O Si O O O O O O O Si O Si O Si O O Si Si Si Si O O O Hf O O Hf Hf O O O O O O O O O O O O Hf O O O Hf O Hf O O O O O O Hf O Hf O O Hf Hf Hf O O Hf O O O Hf Hf O O O O Hf O Hf Hf O Hf O Hf O Hf O O Hf Hf O O O Hf O O O Hf O O Nb O O O O Nb Nb Tl O Tl O Tl O O O Nb O Tl", "tags": "01100111000100001100110111110001100100111000001010010110000111100011001111121122222111212221111211212221112211212222112211212122112221122211121211111111111111111111", "positions_angstrom": [[9.02, 7.674, 6.312], [8.402, 7.441, 12.21], [3.075, 6.697, 11.032], [6.569, 7.898, 8.922], [5.704, 0.952, 7.964], [9.669, 0.463, 11.457], [4.527, 6.338, 13.044], [3.217, 1.446, 9.95], [7.184, 9.766, 6.374], [5.627, 4.313, 5.746], [6.888, 3.154, 7.631], [5.489, 2.725, 14.908], [9.786, 10.264, 6.272], [10.114, 6.482, 6.65], [3.222, 9.884, 6.592], [6.782, 3.162, 6.002], [9.425, 6.246, 12.621], [2.03, 7.104, 13.627], [4.653, 4.762, 7.012], [9.652, 3.538, 6.287], [5.652, 6.085, 10.611], [0.587, 6.683, 10.699], [3.261, 10.345, 8.144], [5.543, 2.655, 10.031], [5.851, 5.867, 12.2], [1.966, 6.249, 9.971], [1.504, 10.166, 10.49], [10.36, 5.505, 11.54], [9.175, 4.836, 8.909], [6.327, 1.685, 5.512], [5.993, 0.391, 6.44], [7.421, 9.901, 10.63], [0.757, 0.656, 11.564], [0.166, 2.249, 6.145], [3.303, 5.57, 6.587], [0.997, 4.552, 12.25], [5.41, 5.811, 7.978], [2.508, 6.942, 7.004], [7.451, 0.778, 12.889], [4.27, 2.17, 10.981], [7.807, 8.701, 9.614], [2.224, 7.022, 8.597], [3.272, 8.268, 6.512], [9.987, 6.098, 8.242], [8.67, 9.215, 6.803], [1.891, 0.118, 5.971], [8.508, 7.596, 10.592], [4.352, 3.371, 7.848], [4.97, 1.54, 12.263], [10.084, 5.055, 5.84], [0.534, 0.724, 6.674], [9.659, 4.522, 10.433], [1.067, 7.062, 6.293], [1.013, 2.217, 11.136], [6.951, 6.96, 12.71], [8.748, 9.251, 8.424], [8.274, 3.358, 5.431], [9.363, 3.619, 7.87], [5.638, 2.512, 8.437], [3.351, 3.408, 11.59], [8.29, 10.314, 11.966], [6.282, 4.367, 12.507], [1.815, 3.623, 11.148], [4.597, 10.316, 5.872], [0.81, 0.624, 8.304], [6.348, 6.304, 9.178], [5.611, 2.082, 16.366], [3.254, 7.236, 12.539], [2.168, 0.381, 9.194], [7.698, 5.417, 9.173], [8.65, 8.928, 12.802], [1.9, 4.6, 9.816], [0.729, 7.787, 19.149], [7.425, 9.09, 21.089], [7.982, 0.323, 19.075], [2.378, 1.008, 24.25], [2.501, 10.02, 20.508], [8.284, 4.462, 16.766], [4.127, 7.407, 24.682], [4.127, 10.214, 24.623], [7.626, 10.216, 24.63], [7.629, 2.157, 24.681], [4.128, 4.964, 24.628], [1.079, 6.378, 17.72], [10.47, 0.946, 20.338], [0.197, 8.853, 14.964], [9.367, 5.011, 22.674], [5.991, 2.911, 19.592], [9.376, 7.732, 22.867], [9.376, 1.01, 24.253], [5.876, 10.259, 22.669], [10.625, 4.209, 15.792], [6.517, 5.143, 18.614], [6.487, 10.273, 17.946], [0.762, 9.052, 20.958], [2.378, 6.258, 24.255], [4.079, 3.654, 20.989], [2.515, 1.376, 19.756], [9.366, 10.259, 22.669], [2.418, 8.831, 18.93], [7.625, 4.966, 24.636], [5.876, 5.01, 22.674], [5.878, 1.009, 24.254], [8.255, 2.919, 14.254], [5.868, 4.827, 20.501], [4.325, 6.226, 20.349], [4.127, 2.155, 24.68], [0.628, 3.595, 23.155], [9.14, 2.759, 15.932], [0.728, 2.497, 19.504], [2.375, 5.006, 22.672], [0.754, 3.747, 21.018], [4.129, 8.844, 23.152], [2.378, 2.48, 22.863], [5.878, 7.732, 22.869], [2.375, 10.255, 22.667], [5.825, 8.0, 20.473], [9.112, 5.932, 20.74], [0.625, 10.214, 24.62], [0.628, 7.407, 24.68], [5.887, 8.5, 18.591], [9.742, 2.757, 18.166], [0.628, 8.844, 23.151], [4.144, 9.004, 21.065], [7.627, 3.6, 23.158], [9.179, 9.884, 20.335], [7.629, 7.408, 24.683], [4.128, 3.595, 23.154], [9.73, 0.794, 16.0], [7.814, 3.596, 18.644], [0.629, 2.155, 24.68], [9.376, 6.261, 24.258], [5.88, 2.482, 22.869], [7.142, 6.486, 20.84], [2.498, 5.068, 20.542], [5.878, 6.26, 24.258], [9.378, 2.483, 22.866], [0.626, 4.965, 24.626], [1.298, 0.253, 13.034], [6.544, 2.565, 13.264], [10.271, 9.348, 18.086], [2.377, 7.729, 22.865], [9.312, 7.805, 19.887], [7.627, 8.849, 23.155], [7.709, 9.382, 16.51], [4.462, 2.776, 17.322], [9.981, 5.564, 17.014], [5.425, 0.482, 16.35], [2.482, 3.771, 18.988], [7.121, 2.237, 17.068], [4.842, 0.657, 19.029], [9.552, 9.487, 16.366], [1.839, 9.137, 13.989], [6.643, 6.416, 16.441], [9.338, 5.234, 18.897], [3.564, 7.72, 17.05], [3.378, 8.846, 12.613], [2.486, 4.532, 14.703], [7.895, 4.058, 20.793], [9.256, 7.087, 16.392], [2.897, 9.558, 15.312], [4.196, 2.384, 19.169], [0.891, 6.3, 20.526], [5.518, 9.603, 13.995]]}, "run_times": ["melt and quench of 2 cells with the learned potential PET-MAD, 64 runs (164 atoms): 2,164 to 11,485 s each on 4 vCPUs (AMD EPYC, Intel Xeon).", "r²SCAN relaxation, 126 runs (164 atoms): 118 to 1,470 s each on 16 vCPUs (AMD EPYC, Intel Xeon).", "HSE06 single point, 4 runs (164 atoms): 446 to 1,003 s each on 16 vCPUs (AMD EPYC, Intel Xeon)."]}